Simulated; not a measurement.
{"formula": "Pt2SeS", "space_group": "P-4m2", "property": "elastic stiffness", "method": {"name": "r²SCAN, from the stresses under strains of about 1% with the atoms relaxed, at 0 K", "program": "dft", "known_error": "In our tests of r²SCAN on semiconductors and insulators without moments, the bulk modulus was typically 6% from the measured one (167 crystals), and the shear modulus 4%, mostly too high (57)."}, "notes": ["The constants are the independent ones, in Voigt's notation, with x along a and y in the plane of a and b.", "The first three moduli are a polycrystal's, as Hill's means of Reuss's and Voigt's bounds, and they give the sound speeds and the Debye temperature. The hydrostatic bulk modulus is a single crystal's, in the limit of zero pressure. The minimum conductivity is Cahill's estimate of what vibrations alone would carry in the same solid fully disordered, at high temperature, and isn't the crystal's.", "An elastically stable crystal can still have unstable vibrations.", "The values leave out spin–orbit coupling."], "caution": "Some of these results are doubtful; see the notes after them.", "structure": {"cell": {"a": 3.58, "c": 6.277}, "sites": [["Pt", "2g", 0, 0.5, 0.26], ["Se", "1a", 0, 0, 0], ["S", "1d", 0, 0, 0.5]], "relaxed_in": "r²SCAN", "starting_structure": "a calculated one, made by putting other elements into a structure from the Materials Project or the Crystallography Open Database and relaxing it with the learned potential PET-OMat"}, "values": {"bulk_modulus_GPa": 130, "shear_modulus_GPa": 29.6, "young_modulus_GPa": 82.5, "poisson_ratio": 0.39, "elastically_stable": true, "elastic_constants_GPa": {"C11": 189, "C12": 52.8, "C13": 116, "C33": 295, "C44": 22.8, "C66": 9.6}, "density_g_per_cm3": 10.3, "hydrostatic_bulk_modulus_GPa": 121, "bulk_modulus_bounds_GPa": [121, 138], "shear_modulus_bounds_GPa": [22.3, 36.9], "universal_anisotropy_index": 3.4, "bulk_over_shear_modulus": 4.38, "young_moduli_along_x_y_z_GPa": [143, 143, 183], "linear_compressibilities_along_x_y_z_per_TPa": [4.03, 4.03, 0.21], "longitudinal_sound_speed_km_per_s": 4.04, "transverse_sound_speed_km_per_s": 1.69, "mean_sound_speed_km_per_s": 1.91, "debye_temperature_K": 209, "minimum_lattice_thermal_conductivity_W_per_m_K": 0.56}, "ground_state": {"method": "r²SCAN", "program": "dft", "energy_above_hull_meV_per_atom": 23, "magnetic_order": "none"}, "notes_on_the_results": {"notes": ["The crystal is so anisotropic that its polycrystal's shear modulus, and what follows from that, is only a rough guide.", "The remaining notes are on the crystal's structure and ground state.", "At its size, the gap in r²SCAN is typically 20 to 40% too narrow, by our tests, and can be under half the real one."]}, "run_times": {"this_property": ["r²SCAN relaxation in a fixed cell for the elastic constants, 2 runs (4 atoms, 640 k-points, 5 steps): 15 to 20 s each on 16 vCPUs (AMD EPYC).", "r²SCAN relaxation in a fixed cell for the elastic constants, 3 runs (4 atoms, 640 k-points): from 11 s (1 step) to 24 s (2 steps) on 4 vCPUs (AMD EPYC), summing to 57 s.", "Together these used 13 vCPU-minutes."]}}